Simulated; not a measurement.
{"kind": "a ferroelectric domain wall's energy and its barrier to moving", "material": "ZrO₂", "phase": "the polar orthorhombic phase (Pca2₁), with its long axis a, its polar and spacer layers of oxygen stacked along b, and its polar axis c. Its non-polar parent is taken as the cubic fluorite", "condition": "a bulk crystal strained across its polar axis, by +3% along a and 0% along b, with c relaxed, as in a film", "wall": "180° wall on (010), with the tetragonal pattern reversed and the polar layers in register, which is locally Pbca", "domains": "B is A under the operation (a,b,−c) about a cation's site of the cubic fluorite. The tetragonal pattern is the oxygen columns' alternating shift along a.", "route": "As the wall moves, each oxygen stays within its own tetrahedron of cations. A layer at the wall can shear into the monoclinic phase, which may be lower, and isn't counted as a form of this wall.", "method": "Plane-wave PAW DFT at 0 K, with no applied field and no zero-point energy, in our DFT code, whose builds are named with the runs below. The main method is r²SCAN+rVV10, on whose forces the structures were relaxed. The periodic cell has 132 sites and two walls, and is 56 Å long. Its first two vectors are the single domain's, and its third was free, under that domain's own stress, so that the energies are enthalpies. The two domains were joined at a plane and relaxed, from 1 start. The learned potential PET-MAD then relaxed 15 shaken or shifted copies of one wall, and found no other low form that passed our tests, which bar a sheared one. The step is a climbing elastic band of 11 images, on which one wall moves by 5.06 Å to its next like place, everywhere at once. PET-MAD relaxed 4 starting paths, and DFT 2 of them, with steps that the potential proposed. In r²SCAN+rVV10, r²SCAN and PBEsol that gave a higher route than a band that began from r²SCAN+rVV10's in Hf₀.₅Zr₀.₅O₂ at a biaxial strain of +2%, where the domains slide past each other along y during the step, and the lower one counts. The barrier counts from the wall's own form, and a band can pass a monoclinic layer that lies lower than its images show. For those starts and steps, a rough term for long-range electric fields was added to the potential. All that was done again in r²SCAN and PBEsol, each from its own relaxed crystal. The values in LDA and HSE06 are single points on the main method's structures, stretched to each one's own lattice, which tend to agree better than separate relaxations would. Our DFT code's energies are on a 4×4×1 k-mesh through Γ, where the relaxations had it shifted, at a cutoff of 540 eV (510 in HSE06). Its search for lower electronic states was on for each of those points, which were closed shells, without spin. A real wall moves far more easily, by small nuclei and with the help of heat.", "numerical_checks": "In a few early wurtzites and PbTiO₃, VASP's wall energies and barriers on the same structures lay within 3% of these. In 19 walls a search three times as wide changed no energy by over 0.1%, and lowered no barrier by over 3.4 mJ/m² (7%). In short cells of 17 wurtzites and PbTiO₃ the RPA's wall energies lay 3 to 14% over r²SCAN's, and its barriers within 9%. In AgI, CuI and CuBr its energies were 25 to 290% higher, and its barriers up to 41%. In nine fluorites its energies lay within 3%, but for the Pbca wall's, which were about 10 mJ/m² (35 to 71%) lower, and its barriers were up to 54% higher. In longer cells GaN's values moved by under 1%, and the energy and barrier of PbTiO₃'s 90° wall by 1.5 and 11%.", "series": ["The 180° wall on (010), with the tetragonal pattern reversed and the polar layers in register, which is locally Pbca, moving so that each oxygen stays within its own tetrahedron of cations, in bulk ZrO₂ that is strained across its polar axis, changing the strain along a"], "lab_check": "No measured wall energy, barrier or binding energy was found for HfO₂ or ZrO₂, so these values are unchecked. Of the first twelve 180° walls calculated in Hf₀.₅Zr₀.₅O₂, the main method's lowest is the one that is locally Pbca, which is the one that has been imaged (PMC8814215). That is a weak test, since earlier calculations agree. A preprint's line scans find more La at two of HfO₂'s walls than in the domains (arXiv:2603.15041), and our mark, set beforehand, was that La paired with a vacancy binds by over 0.05 eV at more than half of the walls. It does so at four of the six that were calculated, one of them by only 0.07 eV, and the other two give no binding, since the vacancy hops. That too is weak, as it tests only a sign, and our rule for telling a hop was settled after those runs.", "doubts": ["Some of these results are doubtful; see the notes after them."], "wall_energy_mJ_per_m2": {"r²SCAN+rVV10": 18.7, "r²SCAN": 41.8, "PBEsol": 18.1, "LDA": -7.0, "HSE06": 54.0}, "barrier_to_one_step_mJ_per_m2": {"r²SCAN+rVV10": 605.9, "r²SCAN": 536.5, "PBEsol": 557.9, "HSE06": 509.7}, "frame": "The wall lies in the xy plane, with the domain A above it and B below, and a step moves it upwards, so that B grows. From the non-polar parent, A's cations are shifted against its anions towards +x, and B's towards −x, and at a 90° wall both towards +z as well. A row is a line of atoms along x.", "in_r²SCAN+rVV10": {"single_domain": {"lattice_Å": {"a": 5.43, "b": 5.06, "c": 5.046}, "tensile_stress_GPa": {"a": 8.9, "b": 2.7, "c": 0.0}, "change_of_polarisation_as_the_wall_passes_by_Berry_phases_µC_per_cm2": 93.2}, "expansion_across_the_wall_pm": -6, "offset_of_A's_cation_lattice_from_B's_along_x_and_y_pm": [-11, 0], "rows_across_the_wall": {"columns": "element, height above the wall (Å), shift along x (Å) from the middle of its four cations in the cubic parent", "rows": ["O -7.6 0.549", "O -7.6 0.553", "O -5.1 -0.011", "O -5.1 -0.009", "O -2.5 0.600", "O -2.5 0.616", "O 0.0 0.014", "O 0.0 -0.015", "O 2.5 -0.616", "O 2.5 -0.600", "O 5.1 0.009", "O 5.1 0.012", "O 7.6 -0.553", "O 7.6 -0.550"]}, "bonds_and_charges": {"about": "An ion's neighbours are the counter-ions within 1.27 times the mean of its three shortest bonds.", "in_a_domain": {"O": {"least_and_most_Bader_charge": [-1.35, -1.34]}, "Zr": {"ions_by_number_of_neighbours": {"7": 4}, "shortest_mean_longest_bond_Å": [2.036, 2.177, 2.336], "least_and_most_Bader_charge": [2.69, 2.69]}}, "within_2.9_Å_of_the_wall": {"O": {"least_and_most_Bader_charge": [-1.35, -1.34]}, "Zr": {"ions_by_number_of_neighbours": {"7": 4}, "shortest_mean_longest_bond_Å": [2.038, 2.173, 2.238], "least_and_most_Bader_charge": [2.69, 2.69]}}, "the_same_at_the_top_of_the_step": {"O": {"least_and_most_Bader_charge": [-1.37, -1.31]}, "Zr": {"ions_by_number_of_neighbours": {"7": 4}, "shortest_mean_longest_bond_Å": [2.028, 2.199, 2.604], "least_and_most_Bader_charge": [2.68, 2.69]}}}, "step": {"wall's_area_in_the_cell_Å2": 27.4, "images'_energies_meV": [0, 42, 534, 880, 998, 1036, 912, 1035, 1000, 882, 549, 52, 0], "share_of_the_step's_dipole_by_formal_charges": [0.0, 0.02, 0.12, 0.29, 0.34, 0.4, 0.5, 0.6, 0.66, 0.71, 0.88, 0.97, 1.0], "furthest_move": "O, by 1.81 Å", "order": "The cell's 2 moving rows go together.", "field_that_would_tilt_every_image_below_the_start_to_first_order_MV_per_cm": 55.0}}, "in_r²SCAN": {"lattice_Å": {"a": 5.445, "b": 5.072, "c": 5.066}, "tensile_stress_GPa": {"a": 8.0, "b": 2.3, "c": 0.0}, "change_of_polarisation_as_the_wall_passes_by_Berry_phases_µC_per_cm2": 86.1}, "in_PBEsol": {"lattice_Å": {"a": 5.414, "b": 5.05, "c": 5.031}, "tensile_stress_GPa": {"a": 8.6, "b": 2.6, "c": 0.0}, "change_of_polarisation_as_the_wall_passes_by_Berry_phases_µC_per_cm2": 95.3}, "band_edges": {"about": "On the k-mesh, with the potentials lined up in the middles of the domains.", "r²SCAN+rVV10": {"gap_of_a_single_domain_eV": 4.37, "gap_of_the_cell_with_walls_eV": 4.278, "shifts_of_its_valence_and_conduction_edges_eV": [0.0, -0.1]}, "HSE06": {"gap_of_a_single_domain_eV": 5.485, "gap_of_the_cell_with_walls_eV": 5.389, "shifts_of_its_valence_and_conduction_edges_eV": [0.0, -0.1]}}, "structure_in_r²SCAN+rVV10": {"about": "The atoms within 5.5 Å of the plane where the domains were joined, in Å.", "cell": [[5.046, 0.0, 0.0], [0.0, 5.43, 0.0], [-0.001, 0.0, 55.555]], "atoms": ["O 1.309 1.491 -4.857", "O 3.832 1.223 -4.857", "O 1.311 4.209 -5.222", "O 3.834 3.935 -5.222", "Zr 0.061 2.895 -3.860", "Zr 2.584 -0.181 -3.861", "O 1.902 0.701 -2.141", "O 4.425 2.014 -2.142", "O 1.917 3.414 -2.886", "O 4.440 4.730 -2.886", "Zr 0.019 0.188 -1.161", "Zr 2.542 2.526 -1.160", "O 1.281 1.423 0.215", "O 3.804 1.292 0.214", "O 1.252 4.006 -0.218", "O 3.775 4.138 -0.218", "Zr -0.009 2.903 1.158", "Zr 2.514 -0.188 1.157", "O 0.616 2.015 2.883", "O 3.139 0.699 2.883", "O 0.631 4.729 2.138", "O 3.154 3.415 2.138", "Zr -0.051 0.180 3.858", "Zr 2.472 2.534 3.857", "O 1.222 1.220 5.219", "O 3.745 1.494 5.218", "O 1.224 3.938 4.853", "O 3.748 4.205 4.853"]}, "notes_on_the_results": {"doubts": ["LDA and HSE06 may have a lower path of their own."]}, "run_times": ["r²SCAN+rVV10 relaxation of the unit cell in our DFT code, with starts or steps proposed by the learned potential PET-MAD, and its Berry phases, 4 runs (12 atoms): 42 to 87 s each on 8 vCPUs (AMD EPYC).", "r²SCAN+rVV10 relaxations and elastic bands of a clean wall in our DFT code, with starts or steps proposed by the learned potential PET-MAD and a rough term for long-range fields, 2 runs (132 atoms): 11,295 to 11,994 s each on 16 vCPUs (AMD EPYC, Intel Xeon).", "r²SCAN+rVV10 elastic band of a clean wall in our DFT code, with starts or steps proposed by the learned potential PET-MAD and a rough term for long-range fields (132 atoms): 2,886 s on 16 vCPUs (Intel Xeon).", "r²SCAN+rVV10 single points in our DFT code, with a search for lower electronic states (132 atoms): 1,581 s on 16 vCPUs (AMD EPYC 9755).", "LDA relaxation of the unit cell in our DFT code, with starts or steps proposed by the learned potential PET-MAD, and its Berry phases, 2 runs (12 atoms): 42 to 75 s each on 8 vCPUs (AMD EPYC, Intel Xeon).", "LDA single points in our DFT code, with a search for lower electronic states (132 atoms): 266 s on 16 vCPUs (AMD EPYC 9755).", "HSE06 relaxation of the unit cell in our DFT code, with starts or steps proposed by the learned potential PET-MAD, 2 runs (12 atoms): 51 to 175 s each on 8 vCPUs (AMD EPYC, Intel Xeon).", "HSE06 single points in our DFT code, with a search for lower electronic states (132 atoms): 108 s on one H100.", "r²SCAN relaxation of the unit cell in our DFT code, with starts or steps proposed by the learned potential PET-MAD, and its Berry phases, 2 runs (12 atoms): 49 to 123 s each on 8 vCPUs (AMD EPYC, Intel Xeon).", "r²SCAN relaxations and elastic bands of a clean wall in our DFT code, with starts or steps proposed by the learned potential PET-MAD and a rough term for long-range fields (132 atoms): 9,838 s on 16 vCPUs (Intel Xeon).", "r²SCAN elastic band of a clean wall in our DFT code, with starts or steps proposed by the learned potential PET-MAD and a rough term for long-range fields (132 atoms): 2,563 s on 16 vCPUs (Intel Xeon).", "r²SCAN single points in our DFT code, with a search for lower electronic states (132 atoms): 1,347 s on 16 vCPUs (AMD EPYC 9755).", "PBEsol relaxation of the unit cell in our DFT code, with starts or steps proposed by the learned potential PET-MAD, and its Berry phases, 2 runs (12 atoms): 51 to 99 s each on 8 vCPUs (AMD EPYC, AMD EPYC 9755).", "PBEsol relaxations and elastic bands of a clean wall in our DFT code, with starts or steps proposed by the learned potential PET-MAD and a rough term for long-range fields (132 atoms): 7,194 s on 16 vCPUs (Intel Xeon).", "PBEsol elastic band of a clean wall in our DFT code, with starts or steps proposed by the learned potential PET-MAD and a rough term for long-range fields (132 atoms): 2,412 s on 16 vCPUs (Intel Xeon).", "PBEsol single points in our DFT code, with a search for lower electronic states (132 atoms): 277 s on 16 vCPUs (AMD EPYC 9755)."]}